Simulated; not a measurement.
{"formula": "CrMnAs", "space_group": "F-43m", "property": "magnetocrystalline anisotropy and orbital moments", "method": {"name": "r²SCAN with spin–orbit coupling, by second variation with a local stand-in for r²SCAN's exchange–correlation kernel in the spins' response", "program": "dft", "known_error": "We haven't tested its orbital moments against measurements."}, "notes": ["Orbital moments are means over a site's atoms, within atomic spheres, in second variation, and positive where parallel to the atom's spin.", "The finest k-mesh has 729 points, with 41 empty bands and a smearing of 0.1 eV.", "The remaining notes are on the crystal's structure and ground state.", "r²SCAN puts the magnetic metals Cr, Fe and Co too low in energy beside many of their compounds, so one that has been made can seem unstable, most of all where that element is among its competing phases.", "r²SCAN can give a metal moments that are too large, or that the real one lacks, and can choose the wrong order.", "r²SCAN's large moments on Cr or Mn made several metals' volumes over 5% too large in our tests."], "caution": "The crystal's structure or ground state is in some doubt; see the notes after the results.", "structure": {"cell": {"a": 5.819}, "sites": [["Cr", "4a", 0, 0, 0], ["Mn", "4c", 0.25, 0.25, 0.25], ["As", "4b", 0.5, 0.5, 0.5]], "relaxed_in": "r²SCAN", "starting_structure": "a calculated one from the Open Quantum Materials Database"}, "values": {"anisotropy_constant_MJ_per_m3": null, "orbital_moments_μB": {"spins along a": {"Cr": -0.013, "Mn": 0.01}}}, "ground_state": {"method": "r²SCAN", "program": "dft", "energy_above_hull_meV_per_atom": 143, "magnetic_order": "ferrimagnetic"}, "notes_on_the_results": {"notes": ["In the calculated order, spins are opposed in all of the Cr–Mn pairs at 2.52 Å. The real crystal's pattern can be another.", "Spin–orbit coupling is added to the collinear state by second variation. In r²SCAN the spin moments within atomic spheres are Cr 3.26, Mn −3.33, As −0.04 μB.", "The crystal and its order are cubic, so to second order in the coupling no direction is favoured. The fourth-order constant that is left isn't calculated. In a metal it is usually some hundredths of a MJ/m³, but can be much more where an atom has a large orbital moment.", "The remaining notes are on the crystal's structure and ground state.", "Another structure of this formula, one from the Materials Project in space group P4/nmm, lies 115 meV per atom below the crystal."]}, "run_times": {"this_property": ["r²SCAN single point with force-theorem magnetic anisotropy (3 atoms, 9×9×9 k-mesh, spin-polarised): 32 s on 4 vCPUs (Intel Xeon)."]}}